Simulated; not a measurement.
{"formula": "ZnZrCl6", "space_group": "P-31c", "property": "one free layer's structure and bands, and the energy to peel it off the crystal", "method": {"name": "r²SCAN+rVV10, with HSE06 for the gap that is marked so", "program": "dft", "known_error": "In our tests its exfoliation energies lay within the wide scatter of measurements for three crystals and 35% under the one measurement for a fourth, the gaps of 11 monolayers were on average a fifth narrower than tunnelling spectra give on a substrate (which itself narrows them), and the ionisation energies of three dichalcogenides were within 0.15 eV of the usual values on a substrate, so that with the narrow gaps their affinities came out 0.4 to 0.6 eV too large, while wide-gap BN's ionisation energy was 1.5 eV too small. Those tests were all without HSE06."}, "notes": ["The layer's values leave out spin–orbit coupling.", "The shortest contact between the crystal's layers is Cl–Cl.", "The layer was relaxed with about 14 Å of vacuum between its images, keeping its symmetry, and wasn't tested for distortions or unstable vibrations. Its cell is converged to about 0.3% by its stress, with any steps made between relaxations in fixed cells.", "The space group and the ground state are the bulk crystal's, as are the sizes of the errors in the later notes, though their warnings about the method hold for the layer too.", "The remaining notes are on the crystal's structure and ground state.", "The gap of a halide in r²SCAN+rVV10 is typically 25 to 35% too narrow, by our tests."], "caution": "Some of these results are doubtful; see the notes after them.", "structure": {"free_layer": {"layer_group_in_its_standard_setting": "p312", "cell": {"a": 6.266, "b": 6.266, "gamma": 120.0}, "columns": ["element", "x", "y", "height_Å"], "atoms": [["Zn", 0.3333, 0.6667, 0.0], ["Zr", 0.0, 0.0, 0.0], ["Cl", 0.0239, 0.6883, -1.415], ["Cl", 0.3117, 0.3356, -1.415], ["Cl", 0.6644, 0.9761, -1.415], ["Cl", 0.0239, 0.3356, 1.415], ["Cl", 0.3117, 0.9761, 1.415], ["Cl", 0.6644, 0.6883, 1.415]], "relaxed_in": "r²SCAN+rVV10"}, "bulk_crystal": {"cell": {"a": 6.249, "c": 11.737}, "sites": [["Zn", "2a", 0, 0, 0.25], ["Zr", "2c", "1/3", "2/3", 0.25], ["Cl", "12i", 0.019, 0.3312, 0.1297]], "relaxed_in": "r²SCAN+rVV10", "starting_structure": "a calculated one, made by putting other elements into a structure from the Materials Project or the Crystallography Open Database and relaxing it with the learned potential PET-OMat"}}, "values": {"exfoliation_energy_meV_per_Å2": 11.7, "exfoliation_energy_meV_per_atom": 49, "layer_band_gap_eV": 3.73, "layer_gap_is_direct": null, "layer_least_direct_gap_eV": 3.78, "layer_least_direct_gap_at": "Γ", "layer_band_gap_hse06_eV": 4.66, "layer_ionisation_energy_eV": 8.31, "layer_electron_affinity_eV": 4.59, "layer_magnetic_order": "none", "layer_thickness_between_outermost_nuclei_Å": 2.83, "layer_strain_when_freed_percent": 0.3, "layer_spacing_in_the_crystal_Å": 5.87, "shortest_contact_between_layers_Å": 3.65}, "ground_state": {"method": "r²SCAN+rVV10", "program": "dft", "energy_above_hull_meV_per_atom": 8, "magnetic_order": "none"}, "notes_on_the_results": {"notes": ["The layer's gap comes out indirect, with its valence top at K and its conduction bottom at Γ, but by under 0.1 eV, too little for the method to settle.", "In HSE06, by the DFT code, at the same positions and without spin–orbit coupling, the layer's gap is 4.66 eV, direct or nearly so. The crystal's gap in HSE06 is 4.61 eV."]}, "run_times": {"this_property": ["r²SCAN+rVV10 single point, 8 runs: from 7 s to 27 s (both of those: 16 atoms, 48 k-points) on 4 vCPUs, summing to 1.9 min.", "r²SCAN+rVV10 relaxation in a fixed cell, 3 runs (8 atoms, 16 k-points, cell with vacuum, 4 steps): 14 to 16 s each on 4 vCPUs (Intel Xeon), summing to 46 s.", "r²SCAN+rVV10 single point with band energies, 2 runs (8 atoms, 16 k-points, cell with vacuum): 18 s (bands at 20 k-points) and 21 s (bands at 18 k-points) on 4 vCPUs (Intel Xeon).", "HSE06 single point with band energies, 2 runs: 31 s (16 atoms, 18 k-points, bands at 4 k-points) and 37 s (8 atoms, 12 k-points, bands at 3 k-points, cell with vacuum) on 16 vCPUs (Intel Xeon).", "Together these used 31 vCPU-minutes."]}}